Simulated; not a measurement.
{"formula": "BaTaNbS6", "space_group": "P3", "property": "spin–orbit splittings at the band edges", "method": {"name": "r²SCAN with spin–orbit coupling", "program": "dft", "known_error": "In our tests on 11 semiconductors with no atom heavier than tellurium, r²SCAN's split-off energies were typically 5% under the measured ones (in Carrier and Wei, arXiv:cond-mat/0403409), while its gaps are usually too narrow, and its spin splittings have had only one test against measurement (Sakano et al., arXiv:1205.3005)."}, "notes": ["The bands, and so the gap, were made self-consistent with spin–orbit coupling, with no atom moved.", "Coordinates of k are in the reciprocal axes of the conventional cell.", "The remaining notes are on the crystal's structure and ground state.", "The gap in r²SCAN+rVV10 is typically 20 to 30% too narrow, by our tests."], "caution": "The crystal's structure or ground state is in some doubt; see the notes after the results.", "structure": {"cell": {"a": 6.335, "c": 6.305}, "sites": [["Ba", "1a", 0, 0, 0], ["Ta", "1b", "1/3", "2/3", 0.3879], ["Nb", "1c", "2/3", "1/3", 0.4125], ["S", "3d", 0.0043, 0.3545, 0.6054], ["S", "3d", 0.478, 0.4741, 0.1413]], "relaxed_in": "r²SCAN+rVV10", "starting_structure": "a calculated one from the Alexandria database"}, "values": {"r²SCAN_gap_without_the_coupling_eV": 1.29, "r²SCAN_gap_with_the_coupling_eV": 1.23, "valence_top_at": "Γ", "conduction_bottom_at": "near k = (0.46, 0, 0)", "valence_spin_splitting_meV": 0, "valence_spin_splitting_coefficient_α_eV_Å": 0.06, "conduction_spin_splitting_meV": 12, "conduction_spin_splitting_coefficient_α_eV_Å": 0.13}, "ground_state": {"method": "r²SCAN+rVV10", "program": "dft", "energy_above_hull_meV_per_atom": 69, "magnetic_order": "none"}, "notes_on_the_results": {"notes": ["Without the coupling, the valence edge at Γ has three levels within 87 meV. With it, the second pair of levels there lies 93 meV lower than the first, and the third 145 meV lower. The closest fit to one threefold level has a split-off energy of 81 meV. That doesn't count as a value, since the fit misses one of the levels by 34 meV.", "Without the coupling, the conduction edge isn't a threefold level that lies clear of the other bands, so it gets no split-off energy.", "Spins at the valence edge: the band's two branches lie within 1 meV of each other. Near Γ they part by 2αk, with a linear coefficient α of 0.06 eV Å along [0 0 1] and next to nothing across it. The spins keep mostly to one axis, along [0 0 1]. Their component along it makes up 100% of their squared length, with each direction of k weighted by its splitting squared. Rashba's pattern makes up 0% of the spins' squared length, with the same weights.", "Spins at the conduction edge: the band's two branches lie 12 meV apart. The edge lies 0.048 Å⁻¹ from M, where time reversal makes them meet, and 3.5 meV lower than the band there. Near M they part by 2αk, with a linear coefficient α of 0.13 eV Å roughly across [1 1 3] and next to nothing along it. The spins mix Rashba's pattern with a radial one. Their component along any one axis makes up at most 53% of their squared length, with each direction of k weighted by its splitting squared. The points that are equivalent to it, or nearly, have other axes, and over them all the share is 40%. Rashba's pattern makes up 38% of the spins' squared length, with the same weights.", "The remaining notes are on the crystal's structure and ground state.", "The crystal's relaxation moved far from the starting structure."]}, "run_times": {"this_property": ["r²SCAN single point, 2 runs (9 atoms): 10 s (4×4×4 k-mesh) and 14 s (180 k-points) on 4 vCPUs (AMD EPYC).", "r²SCAN single point with band energies, 4 runs (9 atoms, 4×4×4 k-mesh): from 12 s (bands at 15 k-points) to 20 s (bands at 70 k-points) on 4 vCPUs (AMD EPYC), summing to 65 s.", "r²SCAN+SOC single point with band energies (9 atoms, 4×4×4 k-mesh, with a search for the band edges over many further k-points): 25 s on 16 vCPUs (AMD EPYC).", "Together these used 13 vCPU-minutes."]}}